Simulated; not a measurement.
{"formula": "Pd3P2S8", "space_group": "P-3m1", "property": "electronic permittivity and Born charges", "method": {"name": "HSE06 perturbation theory, with the ions held, on the structure from r²SCAN+rVV10", "program": "dft", "known_error": "In our tests of HSE06 on 19 crystals without moments, the electronic permittivity was typically 2% from the measured one, and at worst 35% too low."}, "notes": ["The indices and the reflectance, at normal incidence, hold well below the gap and above the vibrations, and the polarisability is by Clausius and Mossotti's relation. A single permittivity is a mean over directions, and the single index and the reflectance follow from the mean electronic permittivity. The principal indices are listed lowest first, and the birefringence is their spread.", "Tensors have x along a and y in the plane of a and b, and a Born tensor is that of the atom at its site's listed position, with a row for each direction of the field. An element's sites are numbered in the structure's order.", "The structure's stability wasn't tested in HSE06.", "The remaining notes are on the crystal's structure and ground state.", "The gap in r²SCAN+rVV10 is typically 20 to 30% too narrow, by our tests."], "values": {"electronic_permittivity": 5.77, "refractive_index": 2.4, "principal_refractive_indices": [2.373, 2.373, 2.462], "birefringence": 0.089, "reflectance_below_the_gap": 0.17, "electronic_polarisability_Å3_per_formula_unit": 43.5, "electronic_permittivity_tensor": [[5.63, 0, 0], [0, 5.63, 0], [0, 0, 6.06]], "born_charges_e": [{"site": "Pd", "mean": 0.31, "tensor": [[-0.1, 0, 0], [0, 0.66, -0.74], [0, -0.25, 0.38]]}, {"site": "P", "mean": 2.79, "tensor": [[1.55, 0, 0], [0, 1.55, 0], [0, 0, 5.27]]}, {"site": "S1", "mean": -1.34, "tensor": [[-0.48, 0, 0], [0, -0.48, 0], [0, 0, -3.06]]}, {"site": "S2", "mean": -0.64, "tensor": [[-0.25, -0.42, -0.34], [-0.42, -0.74, 0.2], [0.23, -0.13, -0.92]]}]}, "structure": {"cell": {"a": 6.882, "c": 7.242}, "sites": [["Pd", "3e", 0.5, 0, 0], ["P", "2d", "1/3", "2/3", 0.3333], ["S", "2d", "1/3", "2/3", 0.5972], ["S", "6i", 0.1794, 0.8206, 0.1872]], "relaxed_in": "r²SCAN+rVV10", "starting_structure": "a measured one from the Crystallography Open Database"}, "ground_state": {"method": "r²SCAN+rVV10", "program": "dft", "energy_above_hull_meV_per_atom": 0, "magnetic_order": "none"}, "run_times": {"this_property": ["HSE06 single point (13 atoms, 18 k-points): 18 s on 16 vCPUs (AMD EPYC).", "HSE06 DFPT permittivity and Born charges with their ground state, 2 runs (13 atoms): 3.0 min (18 k-points) and 9.5 min (4×4×4 k-mesh) on 16 vCPUs (AMD EPYC).", "Together these used 3.4 vCPU-hours."]}}